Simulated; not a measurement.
{"formula": "V5Cr6Al", "space_group": "Immm", "property": "plasma frequency and Fermi velocity", "method": {"name": "r²SCAN", "program": "The DFT code and BoltzTraP2 26.3.1", "known_error": "In our tests on 28 metals, its plasma frequencies missed the measured ones by 13% in the median and were mostly too high, most of all in the magnets Fe and FeSn, at 1.7 and 2.6 times the measured."}, "notes": ["BoltzTraP2 interpolated the bands from 221 irreducible k-points. The sums over the Fermi surface are at 300 K, without spin–orbit coupling. The plasma frequency is Drude's, unscreened. All electrons are taken to have one mean free path λ, which isn't calculated. Correlations that make electrons heavier are left out.", "These are the figures of the magnetic order that is given, and can change much with that order.", "The remaining notes are on the crystal's structure and ground state.", "r²SCAN puts the magnetic metals Cr, Fe and Co too low in energy beside many of their compounds, so one that has been made can seem unstable, most of all where that element is among its competing phases.", "r²SCAN can give a metal moments that are too large, or that the real one lacks, and can choose the wrong order."], "values": {"plasma_frequency_eV": 3.34, "rms_fermi_velocity_1e5_m_per_s": 2.81, "resistivity_times_mean_free_path_1e-16_ohm_m2": 13.6, "lowest_plasma_frequency_eV": 2.85, "highest_plasma_frequency_eV": 3.97, "resistivity_times_mean_free_path_along_best_axis_1e-16_ohm_m2": 10.1, "resistivity_times_mean_free_path_along_worst_axis_1e-16_ohm_m2": 17.8, "spin_polarisation_of_current_percent": -11}, "structure": {"cell": {"a": 4.245, "b": 5.955, "c": 12.539}, "sites": [["V", "2a", 0, 0, 0], ["V", "4i", 0, 0, 0.3356], ["V", "4j", 0.5, 0, 0.1668], ["Cr", "4h", 0, 0.261, 0.5], ["Cr", "8l", 0, 0.2434, 0.1711], ["Al", "2d", 0.5, 0, 0.5]], "relaxed_in": "r²SCAN", "starting_structure": "a calculated one from the Alexandria database"}, "ground_state": {"method": "r²SCAN", "program": "dft", "energy_above_hull_meV_per_atom": 76, "magnetic_order": "ferrimagnetic"}, "notes_on_the_results": {"notes": ["The plasma frequency is 3.97 eV along b, 3.08 along a and 2.85 along c, with a root mean square of 3.34.", "The resistivity times λ is 10.1 × 10⁻¹⁶ Ω m² along b, 15.5 along a and 17.8 along c, with a harmonic mean of 13.6.", "The mean plasma frequency is 2.23 eV for the majority spin and 2.48 eV for the minority spin, which add in squares. In these sums the two spins have 0.13 and 0.58 states per eV and atom, with root-mean-square velocities of 4.35 and 2.31 × 10⁵ m/s. With one relaxation time, the current's spin polarisation is 11%, in favour of the minority spin."]}, "run_times": {"this_property": ["r²SCAN single point with band energies, 3 runs (12 atoms, 560 k-points, spin-polarised): from 23 s (bands at 93 k-points) to 37 s (bands at 320 k-points) on 16 vCPUs (AMD EPYC), summing to 87 s.", "BoltzTraP2, band interpolation and Boltzmann transport, 2 runs (12 atoms, 18 bands): 7 s (93 irreducible k-points) and 8 s (221 irreducible k-points) on 4 vCPUs (AMD EPYC).", "Together these used 24 vCPU-minutes."]}}